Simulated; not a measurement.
{"formula": "Cr4Mn2Zn3C3", "space_group": "C2/c", "property": "Bader charges", "method": {"name": "r²SCAN, with Bader's analysis of the density", "program": "our DFT code", "known_error": "In our tests on over 100 crystals, our DFT code's and VASP's mean charges of an element differed by 0.01 e in the median, and by about 0.3 e at most, in perchlorates, where our DFT code's match a calculation with all the electrons."}, "notes": ["Sites are numbered by element in the order of the structure's list, and are given only where an element's atoms differ by 0.05 e or more.", "A range is over the atoms of one site, which the magnetic order or its distortion makes unlike.", "A Bader charge is not an oxidation state: in a salt it's usually smaller, and in an alloy it also counts how the atoms share the space.", "Our own script averages the atoms' charges, and gives any maximum of the density on a bond between two like atoms of a non-metal or metalloid to those atoms.", "Electrons between the atoms, as in an electride, count as an atom's unless the density has a maximum there.", "The remaining notes are on the crystal's structure and ground state.", "r²SCAN puts the magnetic metals Cr, Fe and Co too low in energy beside many of their compounds, so one that has been made can seem unstable, most of all where that element is among its competing phases.", "A non-collinear magnetic order, of which none was calculated, may be lower.", "r²SCAN can give a metal moments that are too large, or that the real one lacks, and can choose the wrong order."], "caution": "The crystal's structure or ground state is in some doubt; see the notes after the results.", "values": {"mean_charges_e": {"Cr": 0.99, "Mn": 0.81, "Zn": -0.32, "C": -1.54}, "charges_of_unlike_sites_e": {"Mn": {"from": 0.78, "to": 0.83}}, "mean_basin_volumes_Å3": {"Cr": 10.1, "Mn": 10.7, "Zn": 16.4, "C": 9.9}}, "structure": {"cell": {"a": 8.697, "b": 5.006, "c": 13.242, "beta": 102.68}, "sites": [["Cr", "8f", 0.1107, 0.0858, 0.0818], ["Cr", "8f", 0.2239, 0.0826, 0.4182], ["Mn", "8f", 0.0528, 0.4178, 0.9123], ["Zn", "4e", 0, 0.92, 0.25], ["Zn", "8f", 0.1687, 0.4151, 0.2505], ["C", "4c", 0.25, 0.25, 0], ["C", "8f", 0.0832, 0.2502, 0.4999]], "relaxed_in": "r²SCAN", "starting_structure": "a calculated one from the Open Quantum Materials Database"}, "ground_state": {"method": "r²SCAN", "program": "our DFT code", "energy_above_hull_meV_per_atom": 50, "magnetic_order": "ferrimagnetic"}, "notes_on_the_results": {"notes": ["The remaining notes are on the crystal's structure and ground state.", "In its magnetic order, a distortion shifts atoms by up to 0.04 Å, which is averaged out in the structure that is given."]}, "run_times": {"this_property": ["Our DFT code, r²SCAN single point with Bader charges (24 atoms, 300 k-points, spin-polarised): 5.5 min on 16 vCPUs (Intel Xeon)."]}}